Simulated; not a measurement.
{"formula": "Ag5CrBr8", "space_group": "Cmmm", "property": "relaxed structure and formation energy", "method": {"name": "r²SCAN+U+rVV10 (U = 1 eV on Cr)", "program": "dft", "known_error": "On oxides and halides with a U in our tests, it missed measured formation enthalpies by 0.03 eV per atom and volumes by 2% on average. Its competing phases and elements may have used any of our builds. Put on one zero, their energies agreed within 0.13 meV per atom in nine of ten, but about one magnetic run in fifty ended in another state."}, "notes": ["A learned potential took the relaxation's first steps, and DFT finished it. No distortion of lower symmetry was looked for, except any that an order of spins or orbitals brings, so the crystal may be unstable against one.", "The hull is built from a list of measured and predicted phases of these elements, in the same method. Most of those were relaxed by a learned potential and then loosely by DFT, which in a few left the potential's cell as it was.", "The energies of the metals with a U, and of O₂, F₂ and Cl₂, each have a shift that is fitted to measured formation enthalpies.", "A label such as Ag1 counts that element's sites, in the structure's order.", "The formation energy is relative to fcc Ag, Cr's fitted energy and solid Br₂.", "Our list of phases has no other structure of this formula, so none was compared.", "In our tests on five chlorides and bromides, the gap in r²SCAN with a U was up to 1.5 eV too narrow.", "r²SCAN+U+rVV10 can choose the wrong magnetic order, or give one to a crystal that really has none."], "caution": "Some of these results are doubtful; see the notes after them.", "structure": {"cell": {"a": 8.006, "b": 11.182, "c": 8.118}, "sites": [["Ag", "2a", 0, 0, 0], ["Ag", "8m", 0.25, 0.25, 0.2399], ["Cr", "2d", 0, 0, 0.5], ["Br", "4i", 0, 0.2571, 0], ["Br", "4j", 0, 0.2274, 0.5], ["Br", "8o", 0.227, 0, 0.2815]], "relaxed_in": "r²SCAN+U+rVV10 (U = 1 eV on Cr)", "before_relaxation": {"source": "a calculated one, made by putting other elements into a structure from the Materials Project or the Crystallography Open Database and relaxing it with the learned potential PET-OMat", "space_group": "Cmmm", "cell": {"a": 8.217, "b": 11.479, "c": 8.233}, "sites": [["Ag", "2a", 0, 0, 0], ["Ag", "8m", 0.25, 0.25, 0.2403], ["Cr", "2d", 0, 0, 0.5], ["Br", "4i", 0, 0.2485, 0], ["Br", "4j", 0, 0.2216, 0.5], ["Br", "8o", 0.2203, 0, 0.2836]]}}, "values": {"formation_energy_eV_per_atom": -0.569, "energy_above_hull_meV_per_atom": 27, "band_gap_eV": 0.7, "gap_is_direct": false, "least_direct_gap_eV": 0.73, "density_g_per_cm3": 5.62, "volume_Å3_per_atom": 25.95, "magnetic_order": "ferromagnetic", "kind_of_order_is_decided_in_this_method": false, "net_moment_μB_per_formula_unit": 3.0, "dimensions_of_bonding": 3, "is_polar": false, "nearest_neighbours_Å": {"Cr–Br": 2.54, "Ag–Br": 2.79}, "neighbours": {"Ag1": "6 Br (2 at 2.87 and 4 at 2.92 Å) [AgBr₆ octahedron, angles 77 to 103°]", "Ag2": "6 Br (2 at 2.79, 2 at 2.82 and 2 at 2.92 Å) [AgBr₆ octahedron, angles 77 to 96°]", "Cr": "6 Br at 2.54 Å [CrBr₆ octahedron]", "Br1": "5 Ag (4 at 2.79 and 1 at 2.87 Å)", "Br2": "1 Cr at 2.54 Å and 4 Ag at 2.92 Å", "Br3": "1 Cr at 2.54 Å and 3 Ag (2 at 2.82 and 1 at 2.92 Å)"}, "shortest_distances_of_other_pairs_Å": {"Ag–Ag": 3.89}, "lowest_mixture_of_other_formulas": [{"formula": "AgBr", "space_group": "Fm-3m", "share_of_atoms": 0.714, "formation_energy_eV_per_atom": -0.436, "structure_is_from": "the Materials Project"}, {"formula": "CrBr3", "space_group": "R-3", "share_of_atoms": 0.286, "formation_energy_eV_per_atom": -0.996, "structure_is_from": "the Materials Project"}], "energy_above_that_mixture_meV_per_atom": 27}, "notes_on_the_results": {"notes": ["The lowest orders that were compared lie within 1 meV per magnetic atom of each other, so in this method the crystal would order only below about 10 K, if at all, unless other pairs of spins couple more strongly.", "Through its 6 Br, Ag1 shares edges with 8 Ag and 2 Cr. Through its 6 Br, Ag2 shares edges with 6 Ag and 2 Cr, and corners with 6 Ag (Ag–Br–Ag 164 to 177°). Through its 6 Br, Cr shares edges with 10 Ag.", "The magnetic order is undecided, since the lowest states are too close to rank with confidence.", "The gap depends on the order: in r²SCAN+U+rVV10 and on the same k-points, another state, with opposed spins and no net moment, has a gap that is 0.09 eV wider.", "Occupations of the d shells' natural orbitals, out of 1 for each spin, with U = 1 eV on Cr: Cr, majority 0.99 × 3, 0.44, 0.43 and minority 0.25, 0.24, 0.07, 0.06 × 2.", "The band gap is indirect, from the zone-boundary point k = (0, 1, 0) to the zone-boundary point k = (0.5, 0.5, 0.5). Both edges of the gap belong to the majority spin. The least direct gap within one spin lies at the zone-boundary point k = (0, 1, 0). Here k is in the reciprocal axes of the conventional cell."]}, "run_times": {"relaxation_and_ground_state": ["The learned potential PET-OMat, first guess at the structure, which DFT may not use (14 atoms): 12 s on 4 vCPUs (AMD EPYC).", "r²SCAN+U+rVV10 single point, 5 runs (14 atoms): from 16 s (36 k-points, light settings) to 34 s (36 k-points, spin-polarised) on 4 vCPUs (Intel Xeon), summing to 2.1 min.", "r²SCAN+U+rVV10 single point, 8 runs (spin-polarised): from 10 s (14 atoms, 64 k-points, light settings) to 87 s (28 atoms, 64 k-points) on 16 vCPUs, summing to 4.7 min.", "r²SCAN+U+rVV10 relaxation, 2 runs (14 atoms, spin-polarised): 16 s (60 k-points, 2 steps) and 22 s (36 k-points, 6 steps) on 16 vCPUs (Intel Xeon).", "r²SCAN+U+rVV10 single point with band energies, 2 runs (14 atoms, 128 k-points, spin-polarised): 17 s (bands at 52 k-points) and 40 s (bands at 76 k-points) on 16 vCPUs.", "Together these used 1.8 vCPU-hours."]}}